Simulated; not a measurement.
{"formula": "Pu2RuAg", "space_group": "P4/mmm", "property": "relaxed structure and formation energy", "method": {"name": "r²SCAN", "program": "dft", "known_error": "On compounds of Pa to Cm in our tests, with or without rVV10, it missed over 50 measured formation enthalpies by 0.07 to 0.08 eV per atom and 147 volumes by 2.2% on average."}, "notes": ["A learned potential took the relaxation's first steps, and DFT finished it. No distortion of lower symmetry was looked for, except any that an order of spins or orbitals brings, so the crystal may be unstable against one.", "The values with spin–orbit coupling rest on a further run, with no atom moved and the spins started along c. All the others leave it out. With Pa to Cm we haven't tested the coupling's effect on the formation energy against measurement, and it can differ much between functionals and between programs.", "The hull is built from a list of measured and predicted phases of these elements, in the same method. Most of those were relaxed by a learned potential and then loosely by DFT, which in a few left the potential's cell as it was.", "In our tests the cohesive energies of 22 transition metals missed by 0.4 eV per atom on average, and a compound carries its elements' errors in proportion.", "In our tests the cohesive energies of Th to Cm missed by up to 1 eV per atom.", "The density takes Pu's mass number as 244.", "The states at the Fermi level are averaged over about 0.1 eV.", "Our list of phases has no other structure of this formula, so none was compared.", "A partly filled 5f shell has several states in r²SCAN, and a calculation can end in one that is up to 0.1 eV per atom above the lowest, with another gap and another ranking of the magnetic orders. In our tests, r²SCAN's volumes for metals with moments on plutonium ran from 6% too small to 10% too large.", "The moments on plutonium are the spins alone, without the orbital moment, which opposes the spin and is usually as large or larger. The real moments on plutonium, and their order, may be quite different, and in many such metals they vanish. With five 5f electrons plutonium's real moment is about 1 μB at most, and with six it is zero, so a larger spin here doesn't mean a larger real moment.", "Plutonium has no stable isotope, so this crystal is radioactive.", "DFT can miss strong correlation in the 5f bands of plutonium, so the real states at the Fermi level may be quite different.", "r²SCAN can give a metal moments that are too large, or that the real one lacks, and can choose the wrong order."], "caution": "Some of these results are doubtful; see the notes after them.", "values": {"formation_energy_eV_per_atom": -0.209, "energy_above_hull_meV_per_atom": 12, "cohesive_energy_eV_per_atom": 4.12, "band_gap_eV": 0.0, "states_at_fermi_level_per_eV_per_atom": 1.06, "unenhanced_sommerfeld_coefficient_mJ_per_K2_per_mol_of_atoms": 2.49, "density_g_per_cm3": 13.0, "volume_Å3_per_atom": 22.26, "magnetic_order": "ferrimagnetic", "kind_of_order_is_decided_in_this_method": false, "net_moment_μB_per_formula_unit": 10.79, "formation_energy_with_spin_orbit_eV_per_atom": -0.207, "band_gap_with_spin_orbit_eV": 0.0, "states_at_fermi_level_with_spin_orbit_per_eV_per_atom": 1.23, "dimensions_of_bonding": 3, "is_polar": false, "nearest_neighbours_Å": {"Pu–Ru": 2.94, "Pu–Ag": 3.25}, "neighbours": {"Pu": "4 Ru at 2.94 Å, 4 Ag at 3.25 Å and 5 Pu (4 at 3.34 and 1 at 3.49 Å)", "Ru": "8 Pu at 2.94 Å and 4 Ru at 3.34 Å [distorted cuboctahedron]", "Ag": "8 Pu at 3.25 Å and 4 Ag at 3.34 Å [cuboctahedron]"}, "shortest_distances_of_other_pairs_Å": {"Ru–Ag": 3.98}, "lowest_mixture_of_other_formulas": [{"formula": "Pu4Ru3", "space_group": "C2/m", "share_of_atoms": 0.525, "formation_energy_eV_per_atom": -0.273, "structure_is_by_analogy": true}, {"formula": "PuAg2", "space_group": "P6/mmm", "share_of_atoms": 0.375, "formation_energy_eV_per_atom": -0.163, "structure_is_by_analogy": true}, {"formula": "Pu3Ru", "space_group": "Pnma", "share_of_atoms": 0.1, "formation_energy_eV_per_atom": -0.17, "structure_is_by_analogy": true}], "energy_above_that_mixture_meV_per_atom": 12}, "structure": {"cell": {"a": 3.343, "c": 7.967}, "sites": [["Pu", "2g", 0, 0, 0.2193], ["Ru", "1c", 0.5, 0.5, 0], ["Ag", "1d", 0.5, 0.5, 0.5]], "relaxed_in": "r²SCAN", "before_relaxation": {"source": "a calculated one from the Alexandria database", "space_group": "P4/mmm", "cell": {"a": 3.254, "c": 8.188}, "sites": [["Pu", "2g", 0, 0, 0.2168], ["Ru", "1c", 0.5, 0.5, 0], ["Ag", "1d", 0.5, 0.5, 0.5]]}}, "notes_on_the_results": {"notes": ["The formation energy is relative to distorted δ-Pu (not its usual form, antiferromagnetic in r²SCAN, unlike the real metal), hcp Ru and fcc Ag.", "The magnetic order is undecided, since the lowest states are too close to rank with confidence.", "Spin–orbit coupling's change in the states at the Fermi level is so large that it may come from a sharp peak in the density of states, and is then unreliable."]}, "run_times": {"relaxation_and_ground_state": ["The learned potential PET-OMat, first guess at the structure, which DFT may not use (4 atoms): 13 s on 4 vCPUs (AMD EPYC).", "r²SCAN single point, 16 runs (spin-polarised): from 15 s (4 atoms, 100 k-points) to 3.6 min (8 atoms, 256 k-points, light settings) on 4 vCPUs (Intel Xeon), summing to 18 min.", "r²SCAN single point (8 atoms, 1,176 k-points, spin-polarised): 54 s on 16 vCPUs (Intel Xeon).", "r²SCAN relaxation (4 atoms, 432 k-points, spin-polarised, 9 steps): 2.5 min on 4 vCPUs (Intel Xeon).", "r²SCAN relaxation, 2 runs (spin-polarised): 53 s (4 atoms, 2,352 k-points, 6 steps) and 3.2 min (8 atoms, 1,176 k-points, 5 steps) on 16 vCPUs.", "r²SCAN single point with band energies (4 atoms, 2,352 k-points, bands at 234 k-points, spin-polarised): 58 s on 16 vCPUs (Intel Xeon).", "r²SCAN single point with density of states (4 atoms, 1,600 k-points, spin-polarised): 3.3 min on 4 vCPUs (Intel Xeon).", "r²SCAN+SOC single point with density of states (4 atoms, 1,600 k-points): 3.6 min on 16 vCPUs (Intel Xeon).", "Together these used 4.1 vCPU-hours."]}}